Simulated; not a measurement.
{"formula": "Ce4N2SCl", "space_group": "P2/m", "property": "magnetic ground state among collinear orders", "method": {"name": "r²SCAN", "program": "dft", "known_error": "On compounds of Ce, Yb and the actinides in our tests, it told rightly whether a magnet has a net moment or is an antiferromagnet in 29 of 41, and gave moments to 30 of 43 that have no magnetic order. Its competing phases and elements may have used any of our builds. Put on one zero, their energies agreed within 0.13 meV per atom in nine of ten, but about one magnetic run in fifty ended in another state."}, "notes": ["The moments are spins alone, and a site's is that within a sphere whose radius is about 0.4 of its atom's shortest bond.", "A label such as Ce1 counts that element's sites, in the structure's order.", "r²SCAN leaves the 4f electron of trivalent Ce at the Fermi level, which can make an insulator a metal. A partly filled 4f shell has several states in r²SCAN, and a calculation can end in one that is up to 0.1 eV per atom above the lowest.", "r²SCAN can give a metal moments that are too large, or that the real one lacks, and can choose the wrong order.", "The moment on Ce is the spin alone, without the orbital moment, which opposes the spin and is usually larger."], "caution": "Some of these results are doubtful; see the notes after them.", "values": {"magnetic_order": "ferrimagnetic", "kind_of_order_is_decided_in_this_method": false, "net_moment_μB_per_formula_unit": 0.17, "magnetisation_T": 0.012, "site_moments_μB": {"Ce1": -0.84, "Ce2": 0.89}, "spin_polarisation_at_fermi_level_percent": -5, "list_of_orders": [{"order": "spins opposed in all of the Ce2–Ce2 pairs at 3.43 Å, half of the Ce1–Ce2 pairs at 3.47 Å, all of the Ce1–Ce1 pairs at 4.50 Å, none at 5.07 Å, none of the Ce2–Ce2 pairs at 5.07 Å and none at 5.12 Å", "energy_meV_per_magnetic_atom": -12.6}, {"order": "the ground state's order (spins opposed in none of the Ce2–Ce2 pairs at 3.43 Å, all of the Ce1–Ce2 pairs at 3.47 Å, none of the Ce1–Ce1 pairs at 4.50 Å, none at 5.07 Å, none of the Ce2–Ce2 pairs at 5.07 Å and none at 5.12 Å)", "energy_meV_per_magnetic_atom": -12.3}, {"order": "spins opposed in none of the Ce2–Ce2 pairs at 3.43 Å, all of the Ce1–Ce2 pairs at 3.47 Å, all of the Ce1–Ce1 pairs at 4.50 Å, none at 5.07 Å, none of the Ce2–Ce2 pairs at 5.07 Å and none at 5.12 Å", "energy_meV_per_magnetic_atom": -11.8}, {"order": "spins opposed in none of the Ce2–Ce2 pairs at 3.43 Å, half of the Ce1–Ce2 pairs at 3.47 Å, none of the Ce1–Ce1 pairs at 4.50 Å, all at 5.07 Å, all of the Ce2–Ce2 pairs at 5.07 Å and all at 5.12 Å", "energy_meV_per_magnetic_atom": -8.9}, {"order": "parallel spins", "energy_meV_per_magnetic_atom": 0}]}, "structure": {"cell": {"a": 6.482, "b": 3.746, "c": 7.048, "beta": 107.9}, "sites": [["Ce", "2m", 0.2614, 0, 0.7962], ["Ce", "2n", 0.2301, 0.5, 0.2], ["N", "1a", 0, 0, 0], ["N", "1e", 0.5, 0.5, 0], ["S", "1f", 0, 0.5, 0.5], ["Cl", "1g", 0.5, 0, 0.5]], "relaxed_in": "r²SCAN", "starting_structure": "a calculated one from the Alexandria database"}, "ground_state": {"method": "r²SCAN", "program": "dft", "energy_above_hull_meV_per_atom": 20}, "notes_on_the_results": {"notes": ["Another order lies about as low in the rougher runs, and the net moment is small, so the kind of order isn't decided.", "By their coarse meshes of k-points, the list's energies can be several meV off.", "The polarisation is averaged over about 0.1 eV, and is negative since it favours the minority spin.", "Spins are parallel out to 3.42 Å, and opposed in all of the Ce1–Ce2 pairs at 3.46 Å and in none of the Ce1–Ce1 pairs at 3.52 Å. The pairs that N or S or Cl bridges at over 140° are Ce–N–Ce at 5.07 Å (180°) and 5.13 Å (180°), all parallel; Ce–S–Ce at 5.85 Å (180°) and 5.88 Å (180°), all parallel; and Ce–Cl–Ce at 5.92 Å (180°), all parallel.", "No state is clearly lower than this one, of those found from 35 collinear starts. The list's distances and energies, per Ce, are from rougher runs with fewer k-points, on the structure relaxed from parallel spins. With the two compared states relaxed and with the full k-points, this state lies 12.4 meV per Ce below parallel spins. The list leaves out further states, from −11.6 up."]}}